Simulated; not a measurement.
{"series": "One N atom in each repeat of the asymmetric 52.2° boundary (3 -4 0)/(2 -11 10) (Σ75) of Cu (fcc)", "what_changes": "its site, of which the three lowest are chosen and the rest sampled", "about": "These values are gathered from the members' own records, and the series may have further members that aren't given here. A pair of members is compared in the methods that have both. The methods disagree on it if two put it in opposite orders, each by more than any stated margin, and it's otherwise too close to tell if one is within that margin. Signs are counted likewise. A percentage is null where the mean size is within the margin. Agreement between methods doesn't show that they're right.", "quantities": [{"quantity": "the added specific resistance at 300 K, in fΩ m²", "methods_and_checks": ["Plane-wave DFT, of one flat boundary in a small repeat, which r²SCAN relaxed from learned potentials' proposals. Clean, it has about 0.2 fΩ m² in r²SCAN. A resistance is from the Landauer transmission, and leaves out the perfect crystals' ballistic one. We found no usable measurement of what a known amount of an impurity adds to a boundary's resistance. On elemental metals' clean boundaries this method missed its lab check, as in earlier studies, since real polycrystals resisted up to several times as much. These energies haven't been compared with measurements."], "members": [{"member": "number 1 of a learned potential's 90 sites", "r²SCAN": 0.106, "PBEsol": 0.104, "LAK": 0.106}, {"member": "number 2 of a learned potential's 90 sites", "note": "Atoms in the middle between the two boundaries lie up to 0.2 Å from the crystal's sites, so the junction is strained where it meets the perfect crystals, and a longer cell may give other values.", "r²SCAN": 0.109, "PBEsol": 0.106, "LAK": 0.11}, {"member": "number 3 of a learned potential's 90 sites", "note": "Atoms in the middle between the two boundaries lie up to 0.2 Å from the crystal's sites, so the junction is strained where it meets the perfect crystals, and a longer cell may give other values. In r²SCAN, PBEsol and LAK: a crystal's potential in the slab strays from its bulk's by over 0.15 eV somewhere, so the slab may be too short.", "r²SCAN": 0.1, "PBEsol": 0.099, "LAK": 0.1}, {"member": "number 12 of a learned potential's 90 sites", "r²SCAN": 0.145, "PBEsol": 0.141, "LAK": 0.149}, {"member": "number 30 of a learned potential's 90 sites", "r²SCAN": 0.122, "PBEsol": 0.12, "LAK": 0.124}, {"member": "number 47 of a learned potential's 90 sites", "note": "Atoms in the middle between the two boundaries lie up to 0.3 Å from the crystal's sites, so the junction is strained where it meets the perfect crystals, and a longer cell may give other values.", "r²SCAN": 0.12, "PBEsol": 0.117, "LAK": 0.122}, {"member": "number 64 of a learned potential's 90 sites", "r²SCAN": 0.146, "PBEsol": 0.145, "LAK": 0.148}, {"member": "number 82 of a learned potential's 90 sites", "r²SCAN": 0.138, "PBEsol": 0.137, "LAK": 0.139}], "agreement": {"margin": 0.003, "all methods": {"on_each_member's_sign": {"agree": 8, "disagree": 0}, "on_each_pair's_order": {"agree": 25, "disagree": 0, "too_close_to_tell": 3}}, "PBEsol against r²SCAN": {"on_each_member's_sign": {"agree": 8, "disagree": 0}, "on_each_pair's_order": {"agree": 25, "disagree": 0, "too_close_to_tell": 3}, "mean_difference": -0.00213, "mean_absolute_difference_as_percent_of_the_mean_size": 1.7, "mean_absolute_difference_in_changes_between_members_as_percent_of_their_mean_size": 6.1}, "LAK against r²SCAN": {"on_each_member's_sign": {"agree": 8, "disagree": 0}, "on_each_pair's_order": {"agree": 25, "disagree": 0, "too_close_to_tell": 3}, "mean_difference": 0.0015, "mean_absolute_difference_as_percent_of_the_mean_size": 1.2, "mean_absolute_difference_in_changes_between_members_as_percent_of_their_mean_size": 6.9}}}, {"quantity": "the segregation energy from the bulk, in eV for each guest, which favours the boundary if negative", "methods_and_checks": ["Plane-wave DFT, of one flat boundary in a small repeat, which r²SCAN relaxed from learned potentials' proposals. Clean, it has about 0.2 fΩ m² in r²SCAN. A resistance is from the Landauer transmission, and leaves out the perfect crystals' ballistic one. We found no usable measurement of what a known amount of an impurity adds to a boundary's resistance. On elemental metals' clean boundaries this method missed its lab check, as in earlier studies, since real polycrystals resisted up to several times as much. These energies haven't been compared with measurements."], "members": [{"member": "number 1 of a learned potential's 90 sites", "r²SCAN": -0.81, "PBEsol": -0.83, "RPBE": -0.58}, {"member": "number 2 of a learned potential's 90 sites", "note": "Atoms in the middle between the two boundaries lie up to 0.2 Å from the crystal's sites, so the junction is strained where it meets the perfect crystals, and a longer cell may give other values.", "r²SCAN": -0.73, "PBEsol": -0.75, "RPBE": -0.53}, {"member": "number 3 of a learned potential's 90 sites", "note": "Atoms in the middle between the two boundaries lie up to 0.2 Å from the crystal's sites, so the junction is strained where it meets the perfect crystals, and a longer cell may give other values. In r²SCAN, PBEsol and LAK: a crystal's potential in the slab strays from its bulk's by over 0.15 eV somewhere, so the slab may be too short.", "r²SCAN": -0.69, "PBEsol": -0.7, "RPBE": -0.49}, {"member": "number 12 of a learned potential's 90 sites", "r²SCAN": -0.65, "PBEsol": -0.63, "RPBE": -0.49}, {"member": "number 30 of a learned potential's 90 sites", "r²SCAN": -0.53, "PBEsol": -0.54, "RPBE": -0.37}, {"member": "number 47 of a learned potential's 90 sites", "note": "Atoms in the middle between the two boundaries lie up to 0.3 Å from the crystal's sites, so the junction is strained where it meets the perfect crystals, and a longer cell may give other values.", "r²SCAN": -0.41, "PBEsol": -0.41, "RPBE": -0.25}, {"member": "number 64 of a learned potential's 90 sites", "r²SCAN": -0.28, "PBEsol": -0.26, "RPBE": -0.21}, {"member": "number 82 of a learned potential's 90 sites", "r²SCAN": -0.07, "PBEsol": -0.08, "RPBE": 0.02}], "agreement": {"margin": 0.1, "all methods": {"on_each_member's_sign": {"agree": 7, "disagree": 0, "too_close_to_tell": 1}, "on_each_pair's_order": {"agree": 20, "disagree": 0, "too_close_to_tell": 8}}, "PBEsol against r²SCAN": {"on_each_member's_sign": {"agree": 7, "disagree": 0, "too_close_to_tell": 1}, "on_each_pair's_order": {"agree": 23, "disagree": 0, "too_close_to_tell": 5}, "mean_difference": -0.00375, "mean_absolute_difference_as_percent_of_the_mean_size": 2.6, "mean_absolute_difference_in_changes_between_members_as_percent_of_their_mean_size": 6.1}, "RPBE against r²SCAN": {"on_each_member's_sign": {"agree": 7, "disagree": 0, "too_close_to_tell": 1}, "on_each_pair's_order": {"agree": 21, "disagree": 0, "too_close_to_tell": 7}, "mean_difference": 0.159, "mean_absolute_difference_as_percent_of_the_mean_size": 30.5, "mean_absolute_difference_in_changes_between_members_as_percent_of_their_mean_size": 21.3}}}]}